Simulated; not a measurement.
{"formula": "AgAlSeS", "space_group": "I2_12_12_1", "property": "lattice thermal conductivity", "of": {"temperature_K": 300}, "method": {"name": "the phonons' Boltzmann equation with three-phonon, four-phonon and isotope scattering, and wave-like tunnelling between branches, on forces from r²SCAN", "program": "The DFT code, phono3py 4.13 and FourPhonon 1.3, with our own scripts for the force constants", "known_error": "In our test of r²SCAN near 300 K on 7 crystals with such strongly damped phonons, it was typically a factor of 1.4 from the measured value, and mostly too low."}, "notes": ["Se and S are ordered here on sites with like surroundings, over which a real sample may mix them at random. The conductivity is the ordered model's. Scattering by disorder is left out, so the disordered alloy's may be several times lower, above all where it mixes unlike masses.", "The conductivity is a mean over directions, for the perfect lattice as it is at 0 K, whether or not that survives to this temperature.", "The force constants were fitted to the forces in 178 randomly displaced supercells, with Born charges found by perturbation theory with r²SCAN.", "The strongest bonds set the cubic forces' share, which says little of a loosely held atom.", "The carriers' medians are weighted by the heat that each mode carries, and that of the free path needn't be the product of the other two. These medians follow whichever modes still carry the heat, so more scattering can raise them.", "Branches are counted from the lowest at each wavevector.", "The phonons' mesh has 1,210 wavevectors, and a listed mode's share of the heat is that of all its equivalent wavevectors together. The modes nearest Γ also stand for the longer waves that the mesh misses, so their shares, and those of the lowest frequencies, depend on the mesh. The four-phonon rates are sampled at random, so the lifetime and share of a mode that is scattered mostly that way can be far off.", "Tunnelling between branches is in the conductivity, and is left out of the shares of the heat and of the medians.", "The grains' walls are taken to scatter every phonon. The values by axis within one grain have the bulk crystal's tunnelling.", "Wavevectors q are in the reciprocal axes of the conventional cell.", "The remaining notes are on the crystal's structure and ground state.", "r²SCAN puts Cu's and Ag's filled d levels too high, so such a compound's gap is typically 0.6 to 1.1 eV too narrow, and can close."], "caution": "Some of these results are doubtful; see the notes after them.", "values": {"conductivity_W_per_m_K": 0.7, "conductivity_by_axis_W_per_m_K": {"a": 0.7, "b": 0.76, "c": 0.64}, "isotopically_pure_conductivity_W_per_m_K": 0.7, "conductivity_in_100_nm_grains_W_per_m_K": 0.63, "conductivity_by_axis_within_one_100_nm_grain_W_per_m_K": {"a": 0.63, "b": 0.66, "c": 0.59}, "frequency_below_which_heat_is_carried_in_100_nm_grains_cm-1": {"50%": 44, "90%": 359}, "percent_of_heat_by_the_lowest_three_branches_in_100_nm_grains": 46, "lattice_thermal_diffusivity_mm2_per_s": 0.43, "isochoric_heat_capacity_MJ_per_m3_K": 1.64, "heat_carriers": {"median_free_path_nm": 4.1, "median_speed_km_per_s": 1.3, "median_lifetime_ps": 3.5, "percent_of_heat_capacity_that_carries_half_the_heat": 2.6}, "frequency_below_which_heat_is_carried_cm-1": {"50%": 38, "90%": 352}, "percent_of_heat_by_frequency_cm-1": {"0 to 50": 62, "50 to 100": 13, "100 to 150": 9, "150 to 200": 3, "200 to 250": 1, "250 to 300": 1, "300 to 350": 0, "350 to 400": 7, "over 400": 4}, "percent_of_heat_by_branch": {"1": 17, "2": 22, "3": 13, "4": 10, "5": 5, "6": 5, "7 to 24": 28}, "modes_that_carry_the_most_heat": [{"branch": 1, "at": "q = (0, 1/11, 0)", "equivalent_wavevectors": 2, "frequency_cm-1": 11, "speed_km_per_s": 2.2, "lifetime_ps": 80, "percent_of_heat": 4.3}, {"branch": 2, "at": "q = (1/11, 0, 0)", "equivalent_wavevectors": 2, "frequency_cm-1": 12, "speed_km_per_s": 2.1, "lifetime_ps": 44, "percent_of_heat": 2.3}, {"branch": 1, "at": "q = (1/11, 1/11, 0)", "equivalent_wavevectors": 4, "frequency_cm-1": 12, "speed_km_per_s": 1.7, "lifetime_ps": 34, "percent_of_heat": 2.0}, {"branch": 2, "at": "q = (0, 1/11, 0)", "equivalent_wavevectors": 2, "frequency_cm-1": 12, "speed_km_per_s": 2.2, "lifetime_ps": 31, "percent_of_heat": 1.7}, {"branch": 3, "at": "q = (1/11, 0, 0)", "equivalent_wavevectors": 2, "frequency_cm-1": 22, "speed_km_per_s": 3.9, "lifetime_ps": 9.2, "percent_of_heat": 1.7}, {"branch": 2, "at": "q = (0, 0, 1/5)", "equivalent_wavevectors": 2, "frequency_cm-1": 14, "speed_km_per_s": 1.9, "lifetime_ps": 30, "percent_of_heat": 1.7}, {"branch": 1, "at": "q = (1/11, 0, 1/5)", "equivalent_wavevectors": 4, "frequency_cm-1": 12, "speed_km_per_s": 1.5, "lifetime_ps": 28, "percent_of_heat": 1.5}, {"branch": 4, "at": "q = (1/11, 1/11, 0)", "equivalent_wavevectors": 4, "frequency_cm-1": 34, "speed_km_per_s": 4.1, "lifetime_ps": 4.4, "percent_of_heat": 1.5}], "heat_capacity_weighted_anharmonic_linewidth_percent_of_frequency": 5.0, "cubic_forces_at_classical_thermal_displacements_percent_of_harmonic": 21, "four_phonon_percent_of_heat_carrying_phonons_scattering": 32, "tunnelling_percent_of_conductivity": 22}, "structure": {"cell": {"a": 5.763, "b": 5.96, "c": 10.63}, "sites": [["Ag", "4c", 0, 0.25, 0.1068], ["Al", "4c", 0, 0.25, 0.6213], ["Se", "4a", 0.2801, 0, 0.25], ["S", "4b", 0.25, 0.5515, 0]], "relaxed_in": "r²SCAN", "starting_structure": "a calculated one from the Open Quantum Materials Database"}, "ground_state": {"method": "r²SCAN", "program": "dft", "energy_above_hull_meV_per_atom": 4, "magnetic_order": "none"}, "notes_on_the_results": {"notes": ["The conductivity would be 48% higher without four-phonon scattering, and 2% lower in the relaxation-time approximation.", "Our own correction for the longest sound waves, which phono3py's mesh samples poorly, gives 8% of the conductivity.", "Tunnelling isn't calculated again for the mean values without four-phonon scattering, with one isotope of each element and in grains, but is held at 0.15 W/(m K).", "By the fitted force constants, the lowest optical mode at Γ is 20 cm⁻¹, with 76% of its kinetic energy on Ag and 15% on Se; and the lowest mode of the waves that double the cell, at the zone-boundary point q = (0, 0, 1), is 27 cm⁻¹, with 74% of its kinetic energy on Ag and 24% on Se. Under 40 cm⁻¹ the fit can be off by tens of cm⁻¹, and can hide a weak instability.", "At 300 K its phonons are strongly damped. Heat then also shifts their frequencies, which is left out, and can change the value by a third or more.", "A separate calculation of its harmonic spectrum, by frozen waves, found no imaginary mode at its own wavevectors."]}, "run_times": {"this_property": ["Drawing of randomly displaced supercells: 1 s on 4 vCPUs (Intel Xeon).", "r²SCAN single point, 96 runs: from 10 s (40 atoms, 9 k-points) to 18 s (40 atoms, 12 k-points) on 16 vCPUs (AMD EPYC), summing to 21 min.", "r²SCAN single point, 86 runs: from 14 s (24 atoms, 9 k-points) to 35 s (40 atoms, 6 k-points) on 4 vCPUs (AMD EPYC), summing to 34 min.", "r²SCAN DFPT permittivity and Born charges with their ground state (8 atoms, 75 k-points, further k-points of its own for the field's response): 32 s on 16 vCPUs (AMD EPYC).", "phono3py and FourPhonon, phonon Boltzmann transport with three-phonon scattering and randomly sampled four-phonon processes, after a fit of force constants to given forces (8 atoms, 1,210 three-phonon q-points): 4.4 min on 16 vCPUs (AMD EPYC).", "Together these used 9.2 vCPU-hours."]}}